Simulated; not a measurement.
{"formula": "PtCrO4", "space_group": "I4_1md", "property": "electric field gradients and quadrupole couplings", "method": {"name": "r²SCAN", "program": "dft", "known_error": "In our tests on 74 crystals, none a known magnet or with a U, 83 quadrupole couplings lay typically 10% from the measured ones, but small ones can be far off, and in four salts with nearly degenerate d orbitals Fe's Mössbauer splittings were mostly 1.6 to 3 times too large."}, "notes": ["The gradients are for atoms at rest. Vzz is the tensor's principal value of largest size. A coupling is the size of eQVzz/h, for the isotope's tabulated quadrupole moment Q (Stone, IAEA, INDC(NDS)-0833, 2021). A site's number counts its element's sites in the structure's order.", "Spin–orbit coupling is left out, which can move the gradients at and beside Pt. In our tests it moved some heavy elements' by next to nothing, and Bi's in Bi₂Se₃ by over half.", "The gradients are those of the magnetic state, whose order, uneven filling of the orbitals or slight distortion can give a site a gradient or an asymmetry that the structure's symmetry forbids. Where it makes a site's atoms differ, the largest is given. An NQR line leaves out the hyperfine field of that order, which would split it.", "The remaining notes are on the crystal's structure and ground state.", "Without a U, r²SCAN can turn an insulating oxide or halide with moments into a metal.", "r²SCAN can give a metal moments that are too large, or that the real one lacks, and can choose the wrong order."], "caution": "Some of these results are doubtful; see the notes after them.", "values": {"sites": {"Pt": {"Vzz_1e21_V_per_m2": null}, "Cr": {"Vzz_1e21_V_per_m2": -4.51, "asymmetry": 0.3, "isotope": "53Cr", "quadrupole_coupling_size_MHz": 16.4, "highest_NQR_line_MHz": 8.31}, "O1": {"Vzz_1e21_V_per_m2": 8.62, "asymmetry": 0.86, "Vzz_axis": "towards a neighbouring Pt", "isotope": "17O", "quadrupole_coupling_size_MHz": 5.34, "highest_NQR_line_MHz": 1.44}, "O2": {"Vzz_1e21_V_per_m2": -13.7, "asymmetry": 0.64, "Vzz_axis": "at right angles to c", "isotope": "17O", "quadrupole_coupling_size_MHz": 8.47, "highest_NQR_line_MHz": 2.38}}}, "structure": {"cell": {"a": 6.335, "c": 6.086}, "sites": [["Pt", "4a", 0, 0, 0], ["Cr", "4a", 0, 0, 0.4927], ["O", "8b", 0, 0.3031, 0.5043], ["O", "8b", 0, 0.3096, 0.99]], "relaxed_in": "r²SCAN", "starting_structure": "a calculated one, made by putting other elements into a structure from the Materials Project or the Crystallography Open Database and relaxing it with the learned potential PET-OMat"}, "ground_state": {"method": "r²SCAN", "program": "dft", "energy_above_hull_meV_per_atom": 0, "magnetic_order": "ferromagnetic"}, "notes_on_the_results": {"notes": ["In 10²¹ V/m², Vzz comes out as −5.7 (asymmetry 0.75) at Pt. That isn't given as a value, since it's what is left of large parts that cancel, on which our codes have disagreed.", "By Löwdin's projections, O1's p orbital along the axis of Vzz holds 1.51 electrons, and the two across it 1.69 each on average; O2's p orbital along the axis of Vzz holds 1.83 electrons, and the two across it 1.54 each on average. These counts move charge from anions to cations, so they compare only between sites with like neighbours, and to about 0.03 electron. In our tests such counts followed large changes of a gradient, but not always those of about 10%.", "At Cr, a coarser mesh of k-points may change the gradient by up to a quarter, or by 0.04 × 10²¹ V/m² where it is small.", "Where the asymmetry is near 1, Vzz's sign and axis say little."]}, "run_times": {"this_property": ["r²SCAN single point with electric field gradients, 2 runs (12 atoms, spin-polarised): 26 s (9×9×9 k-mesh) and 47 s (1,536 k-points) on 16 vCPUs (AMD EPYC).", "r²SCAN single point (12 atoms, 768 k-points, spin-polarised): 33 s on 16 vCPUs (AMD EPYC).", "Together these used 28 vCPU-minutes."]}}